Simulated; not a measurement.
{"formula": "Ba3CoN3", "space_group": "P6_3/m", "property": "magnetic moments under pressure", "method": {"name": "r²SCAN, from cells of slightly less and more volume with the shape and atoms relaxed, at 0 K", "program": "dft", "known_error": "In our tests of r²SCAN on three strongly magnetic metals, the net moment's fall with pressure was within 12% of the measured one in two of them, but three times too small in YFe₂, and in 29 crystals whose d ln m/d ln V was 1 or more, another meta-GGA found no magnetic order in half, and typically differed by a factor of two in the rest."}, "notes": ["The remaining notes are on the crystal's structure and ground state.", "r²SCAN can give a metal moments that are too large, or that the real one lacks, and can choose the wrong order."], "caution": "The crystal's structure or ground state is in some doubt; see the notes after the results.", "structure": {"cell": {"a": 8.213, "c": 5.464}, "sites": [["Ba", "6h", 0.3644, 0.0697, 0.25], ["Co", "2c", "1/3", "2/3", 0.25], ["N", "6h", 0.126, 0.6858, 0.25]], "relaxed_in": "r²SCAN", "starting_structure": "a calculated one from the Materials Project"}, "values": {"log_moment_slope_with_log_volume": 0.04, "hydrostatic_bulk_modulus_GPa": 29.6}, "ground_state": {"method": "r²SCAN", "program": "dft", "energy_above_hull_meV_per_atom": 0, "magnetic_order": "antiferromagnetic"}, "notes_on_the_results": {"notes": ["With 2% less and more volume (steps of 0.02 in ln V), and the shape and atoms relaxed, in the same magnetic order, the pressure changes by +0.67 and −0.51 GPa, which is a bulk modulus of 29.6 GPa. Each 1% of volume changes a by 0.54% and c by −0.09%.", "The integral of the spin density's size, which is 0.57 μB per atom, changes by −0.09% when squeezed and by +0.06% when stretched, so d ln m/d ln V is 0.04.", "The remaining notes are on the crystal's structure and ground state.", "A non-collinear magnetic order, of which none was calculated, is likely to be lower.", "The ground state's bands, in r²SCAN, touch or overlap only slightly, and that functional can close a real gap."]}, "run_times": {"this_property": ["r²SCAN relaxation in a fixed cell, 7 runs (28 atoms, 144 k-points, spin-polarised): from 38 s (2 steps) to 77 s (4 steps) on 16 vCPUs, summing to 6.3 min."]}}